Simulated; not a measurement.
{"formula": "YNiRh", "space_group": "Imma", "property": "electric field gradients and quadrupole couplings", "method": {"name": "r²SCAN", "program": "our DFT code", "known_error": "In our tests on 74 crystals, 83 quadrupole couplings of various elements lay typically 10% from the measured ones, and within 25% four times in five, though small ones can be far off."}, "notes": ["The gradients are for atoms at rest. Vzz is the tensor's principal value of largest size. A coupling is the size of eQVzz/h, for the isotope's tabulated quadrupole moment Q (Stone, IAEA, INDC(NDS)-0833, 2021).", "The gradient at Ni is less sure than the known error says. In our repeats of gradients over 0.3 × 10²¹ V/m² that passed our other checks, our DFT code's and VASP's sizes differed by over a quarter at 17 of 48 sites of Ni and 12 of 44 of Ir, against 4% of all others."], "caution": "Some of these results are doubtful; see the notes after them.", "values": {"sites": {"Y": {"Vzz_1e21_V_per_m2": -0.48, "asymmetry": 0.75}, "Ni": {"Vzz_1e21_V_per_m2": -2.21, "asymmetry": 0.52, "Vzz_axis": "at 33° to its shortest bond (to Ni)", "isotope": "61Ni", "quadrupole_coupling_size_MHz": 8.65, "highest_NQR_line_MHz": 4.51}, "Rh": {"Vzz_1e21_V_per_m2": -8.62, "asymmetry": 0.38}}}, "structure": {"cell": {"a": 5.001, "b": 5.376, "c": 7.277}, "sites": [["Y", "4e", 0, 0.25, 0.6199], ["Ni", "4c", 0.25, 0.25, 0.25], ["Rh", "4a", 0, 0, 0]], "relaxed_in": "r²SCAN", "starting_structure": "a calculated one, made by putting other elements into a structure from the Materials Project or the Crystallography Open Database and relaxing it with the learned potential PET-OMat"}, "ground_state": {"method": "r²SCAN", "program": "our DFT code", "energy_above_hull_meV_per_atom": 22, "magnetic_order": "none"}, "notes_on_the_results": {"notes": ["By Löwdin's projections, Ni's d orbitals hold 8.82 electrons, and dxy + dx²−y² − (dxz + dyz)/2 − dz² is +0.09, with z along the axis of Vzz. These counts move charge from anions to cations, so they compare only between sites with like neighbours, and to about 0.03 electron. A positive imbalance makes Vzz more positive, but uneven p orbitals, which aren't counted, often outweigh it.", "At Y and Rh, a coarser mesh of k-points may change the gradient by up to a quarter, or by 0.04 × 10²¹ V/m² where it is small."]}, "run_times": {"this_property": ["Our DFT code, r²SCAN single point with electric field gradients (6 atoms, 16×16×16 k-mesh): 22 s on 16 vCPUs (AMD EPYC).", "Our DFT code, r²SCAN single point with electric field gradients (6 atoms, 1,944 k-points): 24 s on 4 vCPUs (AMD EPYC).", "Our DFT code, r²SCAN single point (6 atoms, 10×10×10 k-mesh): 25 s on 4 vCPUs (AMD EPYC).", "Together these used 9.1 vCPU-minutes."]}}